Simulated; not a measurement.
{"formula": "Ca5In4Sb5", "space_group": "P4nc", "property": "relaxed structure and formation energy", "method": {"name": "r²SCAN+rVV10", "program": "dft"}, "notes": ["The values with spin–orbit coupling rest on a further run, with no atom moved. All the others leave it out.", "The hull is built from a list of measured and predicted phases of these elements, in the same method. Most of those were relaxed by a learned potential and then loosely by DFT, which in a few left the potential's cell as it was.", "The states at the Fermi level are averaged over about 0.1 eV.", "A label such as Ca1 counts that element's sites, in the structure's order.", "The formation energy is relative to fcc Ca, fcc In and rhombohedral Sb.", "Our list of phases has no other structure of this formula, so none was compared."], "structure": {"cell": {"a": 9.78, "c": 8.503}, "sites": [["Ca", "2a", 0, 0, 0], ["Ca", "8c", 0.0992, 0.3032, 0.324], ["In", "8c", 0.0774, 0.8063, 0.6694], ["Sb", "2a", 0, 0, 0.3615], ["Sb", "8c", 0.0904, 0.6869, -0.0056]], "relaxed_in": "r²SCAN+rVV10", "before_relaxation": {"source": "a guess, made by putting other elements into a known structure and scaling its cell", "space_group": "P4nc", "cell": {"a": 9.919, "c": 8.417}, "sites": [["Ca", "2a", 0, 0, 0], ["Ca", "8c", 0.1053, 0.31, 0.3243], ["In", "8c", 0.0721, 0.8156, 0.6674], ["Sb", "2a", 0, 0, 0.3863], ["Sb", "8c", 0.1097, 0.6904, 0.0059]]}}, "values": {"formation_energy_eV_per_atom": -0.755, "energy_above_hull_meV_per_atom": 88, "cohesive_energy_eV_per_atom": 3.3, "band_gap_eV": 0.0, "states_at_fermi_level_per_eV_per_atom": 0.6, "unenhanced_sommerfeld_coefficient_mJ_per_K2_per_mol_of_atoms": 1.41, "density_g_per_cm3": 5.18, "volume_Å3_per_atom": 29.05, "magnetic_order": "none", "formation_energy_with_spin_orbit_eV_per_atom": -0.759, "band_gap_with_spin_orbit_eV": 0.0, "states_at_fermi_level_with_spin_orbit_per_eV_per_atom": 0.55, "dimensions_of_bonding": 3, "is_polar": true, "nearest_neighbours_Å": {"In–Sb": 2.8, "Ca–Sb": 3.07}, "neighbours": {"Ca1": "5 Sb (1 at 3.07 and 4 at 3.19 Å) and 4 In at 3.47 Å", "Ca2": "5 Sb at 3.14 to 3.55 Å and 4 In at 3.43 to 3.79 Å [1 more Sb at 4.07 Å]", "In": "3 Sb (1 at 2.80, 1 at 3.00 and 1 at 3.32 Å), 2 In at 2.89 Å and 5 Ca at 3.43 to 3.79 Å", "Sb1": "5 Ca (1 at 3.07 and 4 at 3.14 Å) and 4 In at 3.32 Å", "Sb2": "2 In at 2.80 and 3.00 Å and 5 Ca at 3.19 to 3.55 Å [1 more Ca at 4.07 Å]"}, "lowest_mixture_of_other_formulas": [{"formula": "CaInSb", "space_group": "Cmcm", "share_of_atoms": 0.75, "formation_energy_eV_per_atom": -0.79, "structure_is_from": "Alexandria"}, {"formula": "Ca3InSb3", "space_group": "Pnma", "share_of_atoms": 0.25, "formation_energy_eV_per_atom": -1.002, "structure_is_by_analogy": true}], "energy_above_that_mixture_meV_per_atom": 88}, "notes_on_the_results": {"notes": ["DFT reaches this structure both by itself and after a learned potential has taken the relaxation's first steps. No distortion of lower symmetry was looked for, except any that an order of spins or orbitals brings, so the crystal may be unstable against one.", "No moments survive from a start with parallel spins.", "Its Fermi level lies about 0.2 eV below a gap of about 0.5 eV, with 2 holes between them for every 28 atoms."], "on_the_method": {"known_error": "On compounds with a large volume per atom in our tests, it missed measured formation enthalpies by 0.06 eV per atom and volumes by 1.7% on average. Its competing phases and elements may have used any of our builds. Put on one zero, their energies agreed within 0.13 meV per atom in nine of ten, but about one magnetic run in fifty ended in another state."}}, "run_times": {"relaxation_and_ground_state": ["The learned potential PET-MAD, first guess at the structure, which DFT may not use (28 atoms): 13 s on 4 vCPUs (AMD EPYC).", "r²SCAN+rVV10 single point, 5 runs (28 atoms): from 15 s (54 k-points, light settings) to 40 s (3×3×3 k-mesh, spin-polarised) on 16 vCPUs (Intel Xeon), summing to 2.5 min.", "r²SCAN+rVV10 relaxation, 2 runs (28 atoms): 21 s (16 k-points, 6 steps) and 28 s (54 k-points, 7 steps) on 16 vCPUs.", "r²SCAN+rVV10 single point with band energies (28 atoms, 54 k-points, bands at 54 k-points): 67 s on 16 vCPUs (Intel Xeon).", "r²SCAN+rVV10 single point with density of states (28 atoms, 36 k-points, 288-point k-mesh for the density of states): 68 s on 16 vCPUs (Intel Xeon).", "r²SCAN+rVV10+SOC single point with density of states (28 atoms, 36 k-points, 288-point k-mesh for the density of states): 6.1 min on 16 vCPUs (Intel Xeon).", "Together these used 3.1 vCPU-hours."]}}